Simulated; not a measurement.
{"formula": "NiCoS4", "space_group": "P2/m", "property": "plasma frequency and Fermi velocity", "method": {"name": "r²SCAN+rVV10", "program": "The DFT code and BoltzTraP2 26.3.1", "known_error": "In our tests on 28 metals, its plasma frequencies missed the measured ones by 13% in the median and were mostly too high, most of all in the magnets Fe and FeSn, at 1.7 and 2.6 times the measured."}, "notes": ["BoltzTraP2 interpolated the bands from 1620 irreducible k-points. The sums over the Fermi surface are at 300 K, without spin–orbit coupling. The plasma frequency is Drude's, unscreened. All electrons are taken to have one mean free path λ, which isn't calculated. Correlations that make electrons heavier are left out."], "caution": "The crystal's structure or ground state is in some doubt; see the notes after the results.", "values": {"plasma_frequency_eV": 3.51, "rms_fermi_velocity_1e5_m_per_s": 5.28, "resistivity_times_mean_free_path_1e-16_ohm_m2": 22.3, "lowest_plasma_frequency_eV": 2.75, "highest_plasma_frequency_eV": 3.9, "resistivity_times_mean_free_path_along_best_axis_1e-16_ohm_m2": 18.6, "resistivity_times_mean_free_path_along_worst_axis_1e-16_ohm_m2": 33.7}, "structure": {"cell": {"a": 4.69, "b": 3.342, "c": 5.782, "beta": 91.07}, "sites": [["Ni", "1a", 0, 0, 0], ["Co", "1f", 0, 0.5, 0.5], ["S", "2m", 0.2463, 0, 0.3425], ["S", "2n", 0.2392, 0.5, 0.8342]], "relaxed_in": "r²SCAN+rVV10", "starting_structure": "a guess, made by putting other elements into another crystal's structure, and relaxing or resizing it with learned potentials"}, "ground_state": {"method": "r²SCAN+rVV10", "program": "dft", "energy_above_hull_meV_per_atom": 97, "magnetic_order": "none"}, "notes_on_the_results": {"notes": ["The plasma frequency is 3.90 eV at 19° from the normal to the ab plane, 3.77 along b and 2.75 at 19° from a, with a root mean square of 3.51. On their own k-mesh, these sums have 0.26 states per eV and atom at the Fermi level.", "The resistivity times λ is 18.6 × 10⁻¹⁶ Ω m² at 14° from the normal to the ab plane, 19.6 along b and 33.7 at 14° from a, with a harmonic mean of 22.3.", "The remaining notes are on the crystal's structure and ground state.", "Another structure of this formula, one from the Materials Project in space group P2_1/c, lies 90 meV per atom below the crystal."]}, "run_times": {"this_property": ["r²SCAN+rVV10 single point with band energies, 5 runs (6 atoms, 480 k-points): from 7 s (bands at 602 k-points) to 18 s (bands at 1,620 k-points) on 16 vCPUs (AMD EPYC), summing to 48 s.", "BoltzTraP2, band interpolation and Boltzmann transport, 3 runs (6 atoms, 4 bands): from 4 s (231 irreducible k-points) to 10 s (1,620 irreducible k-points) on 4 vCPUs (AMD EPYC), summing to 21 s.", "Together these used 14 vCPU-minutes."]}}